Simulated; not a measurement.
{"formula": "La2W2O9", "space_group": "P-1", "property": "refractive index and optical absorption", "method": {"name": "r²SCAN by independent particles, moved to HSE06's gap, without excitons, local fields, phonons or spin–orbit coupling", "program": "dft", "known_error": "In our tests on 54 crystals with direct gaps over 1.2 eV, it missed the refractive index measured below the gap by 3% on average, while Abbe numbers were about a quarter too high, and absorption near the edge was often only half the measured."}, "notes": ["If p, d or f levels of W form a band edge, spin–orbit coupling mixes them, which can brighten a weak or forbidden transition, though not one that parity forbids, and can shrink the spread between polarisations. r²SCAN misplaces the f levels of La, so the transitions from or to them are unreliable.", "The onsets share the error of HSE06's gap. In our tests on 35 oxides of early transition metals to which it gave over 4 eV, HSE06's gap was always wider than the measured one, mostly an edge of absorption, by 1.0 eV on average.", "Coordinates of k are in the reciprocal axes of the conventional cell.", "The remaining notes are on the crystal's structure and ground state.", "In a wide-gap oxide of Ti, V, Nb, Ta, Mo or W, the gap in r²SCAN is typically 0 to 15% below the measured edge of absorption, by our tests."], "values": {"refractive_index_at_long_wavelengths": 2.13, "electronic_permittivity": 4.55, "refractive_index_at_589_nm": 2.19, "refractive_index_at_589_nm_by_polarisation": {"at 37° from a": 2.11, "at 33° from c": 2.2, "at 32° from b": 2.26}, "birefringence_at_long_wavelengths": 0.133, "birefringence_at_589_nm": 0.154, "abbe_number": 30, "onset_of_direct_absorption_at_1_per_μm_eV": 4.73, "onset_above_band_gap_eV": 0.23, "onset_of_direct_absorption_at_10_per_μm_eV": 5.09, "direct_absorption_at_589_nm_per_μm": 0, "efficiency_of_an_ideal_solar_cell_0.5_μm_thick_by_direct_absorption_percent": 0.0}, "structure": {"cell": {"a": 7.048, "b": 7.291, "c": 7.305, "alpha": 70.41, "beta": 83.42, "gamma": 84.98}, "sites": [["La", "2i", 0.124, 0.4123, 0.2708], ["La", "2i", 0.3427, 0.8486, 0.7419], ["W", "2i", 0.222, 0.9384, 0.2711], ["W", "2i", 0.3435, 0.3543, 0.7972], ["O", "2i", 0.0091, 0.0956, 0.2287], ["O", "2i", 0.1582, 0.7458, 0.4908], ["O", "2i", 0.1545, 0.3539, 0.6502], ["O", "2i", 0.1818, 0.5282, 0.9039], ["O", "2i", 0.2275, 0.818, 0.0887], ["O", "2i", 0.3127, 0.0899, 0.4167], ["O", "2i", 0.3565, 0.1971, 0.0545], ["O", "2i", 0.4787, 0.4649, 0.2919], ["O", "2i", 0.4873, 0.1543, 0.7233]], "relaxed_in": "r²SCAN", "starting_structure": "a measured one from the Crystallography Open Database"}, "ground_state": {"method": "r²SCAN", "program": "dft", "energy_above_hull_meV_per_atom": 0, "magnetic_order": "none"}, "notes_on_the_results": {"notes": ["Every transition is moved up by 1.04 eV, which makes the least direct gap 4.51 eV, as in HSE06. That is also its band gap.", "The transition across r²SCAN's least direct gap, at the zone-boundary point k = (0, 0.5, 0), is forbidden or nearly so: its Kane energy 2|p|²/m is under 0.01 eV. The first transition at that point whose mean Kane energy is 1 eV or more lies 1.28 eV higher.", "Some polarisation reaches 1 per μm at 4.70 eV, and at 4.90 eV all of them do, a spread of 0.20 eV.", "Up to 12 eV, the mean ε₂, smoothed, has peaks of 5.8 at 6.2 eV and 5.4 at 10.6 eV."]}, "run_times": {"this_property": ["HSE06 single point with band energies (26 atoms, 3×3×3 k-mesh, bands at 1 k-point): 3.2 min on 16 vCPUs (Intel Xeon).", "r²SCAN single point with independent-particle optics, 2 runs (26 atoms, 48 k-points): 33 s (1 k-point for the optics, 109 empty bands) and 8.5 min (144 empty bands) on 16 vCPUs.", "Together these used 3.3 vCPU-hours."]}}